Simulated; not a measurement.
{"formula": "La11Fe4Ge6", "space_group": "C2/m", "property": "relaxed structure and formation energy", "method": {"name": "r²SCAN", "program": "dft", "known_error": "On magnetic metals in our tests, it missed measured formation enthalpies by 0.08 eV per atom and volumes by 2% on average. Its competing phases and elements may have used any of our builds. Put on one zero, their energies agreed within 0.13 meV per atom in nine of ten, but about one magnetic run in fifty ended in another state."}, "notes": ["A learned potential took the relaxation's first steps, and DFT finished it. No distortion of lower symmetry was looked for, except any that an order of spins or orbitals brings, so the crystal may be unstable against one.", "The hull is built from a list of measured and predicted phases of these elements, in the same method. Most of those were relaxed by a learned potential and then loosely by DFT, which in a few left the potential's cell as it was.", "In our tests the cohesive energies of 22 transition metals missed by 0.4 eV per atom on average, and a compound carries its elements' errors in proportion.", "The states at the Fermi level are averaged over about 0.1 eV.", "A label such as La1 counts that element's sites, in the structure's order.", "The formation energy is relative to double hcp La, ferromagnetic bcc Fe and diamond Ge.", "Our list of phases has no other structure of this formula, so none was compared.", "r²SCAN puts the magnetic metals Cr, Fe and Co too low in energy beside many of their compounds, so one that has been made can seem unstable, most of all where that element is among its competing phases. In our tests, the formation energies of CoSb, Co₂P, Zr₂Co, HfCo₂, FeGe, FeSi and Cr₃Si lay about 0.1 to 0.2 eV per atom above measured ones, but those of Pt's alloys with Cr or Fe (CrPt₃, FePt, FePt₃ and Fe₃Pt) lay about as far below.", "r²SCAN can give a metal moments that are too large, or that the real one lacks, and can choose the wrong order."], "structure": {"cell": {"a": 18.674, "b": 4.41, "c": 14.311, "beta": 105.45}, "sites": [["La", "2a", 0, 0, 0], ["La", "4i", 0.0964, 0, 0.2832], ["La", "4i", 0.1379, 0, 0.8468], ["La", "4i", 0.2195, 0, 0.603], ["La", "4i", 0.3414, 0, 0.8971], ["La", "4i", 0.4504, 0, 0.37], ["Fe", "4i", 0.0579, 0, 0.4781], ["Fe", "4i", 0.2476, 0, 0.041], ["Ge", "4i", 0.2646, 0, 0.2314], ["Ge", "4i", 0.3735, 0, 0.5454], ["Ge", "4i", 0.4885, 0, 0.1505]], "relaxed_in": "r²SCAN", "before_relaxation": {"source": "a guess, made by putting other elements into another crystal's structure, and relaxing or resizing it with learned potentials", "space_group": "C2/m", "cell": {"a": 18.686, "b": 4.386, "c": 14.203, "beta": 105.99}, "sites": [["La", "2a", 0, 0, 0], ["La", "4i", 0.0955, 0, 0.2831], ["La", "4i", 0.1375, 0, 0.8444], ["La", "4i", 0.22, 0, 0.6036], ["La", "4i", 0.3449, 0, 0.9014], ["La", "4i", 0.4494, 0, 0.3704], ["Fe", "4i", 0.0557, 0, 0.4788], ["Fe", "4i", 0.2462, 0, 0.0409], ["Ge", "4i", 0.2615, 0, 0.2311], ["Ge", "4i", 0.3721, 0, 0.5467], ["Ge", "4i", 0.4876, 0, 0.1514]]}}, "values": {"formation_energy_eV_per_atom": -0.571, "energy_above_hull_meV_per_atom": 85, "cohesive_energy_eV_per_atom": 4.63, "band_gap_eV": 0.0, "states_at_fermi_level_per_eV_per_atom": 0.43, "unenhanced_sommerfeld_coefficient_mJ_per_K2_per_mol_of_atoms": 1.02, "density_g_per_cm3": 6.39, "volume_Å3_per_atom": 27.05, "magnetic_order": "ferrimagnetic", "kind_of_order_is_decided_in_this_method": true, "net_moment_μB_per_formula_unit": 2.18, "dimensions_of_bonding": 3, "is_polar": false, "nearest_neighbours_Å": {"Fe–Fe": 2.41, "Fe–Ge": 2.62, "La–Fe": 2.98, "La–Ge": 3.13}, "neighbours": {"La1": "4 Ge at 3.13 Å and 8 La (4 at 3.67, 2 at 3.80 and 2 at 3.97 Å)", "La2": "1 Fe at 3.06 Å, 5 Ge (2 at 3.23, 2 at 3.24 and 1 at 3.41 Å) and 7 La at 3.80 to 4.04 Å", "La3": "3 Fe (1 at 2.98 and 2 at 3.19 Å), 4 Ge at 3.24 Å and 4 La (1 at 3.67, 1 at 3.80 and 2 at 3.81 Å)", "La4": "1 Fe at 3.07 Å, 5 Ge (2 at 3.19, 1 at 3.20 and 2 at 3.23 Å) and 8 La at 3.97 to 4.22 Å", "La5": "3 Fe (2 at 3.03 and 1 at 3.04 Å), 4 Ge (2 at 3.20, 1 at 3.42 and 1 at 3.92 Å) and 5 La (3 at 3.67 and 2 at 3.80 Å)", "La6": "4 Fe (2 at 3.10 and 2 at 3.13 Å), 4 Ge at 3.19 to 3.51 Å and 7 La at 3.69 to 3.97 Å", "Fe1": "1 Fe at 2.41 Å, 2 Ge at 2.62 Å and 6 La at 3.06 to 3.13 Å", "Fe2": "2 Fe at 2.51 Å, 1 Ge at 2.66 Å and 6 La at 2.98 to 3.19 Å", "Ge1": "1 Fe at 2.66 Å and 8 La at 3.19 to 3.51 Å", "Ge2": "2 Fe at 2.62 Å (115° apart) and 7 La at 3.19 to 3.23 Å", "Ge3": "9 La (8 at 3.13 to 3.42 and 1 at 3.92 Å)"}, "lowest_mixture_of_other_formulas": [{"formula": "La7Ge3", "space_group": "P6_3mc", "share_of_atoms": 0.476, "formation_energy_eV_per_atom": -0.696, "structure_is_from": "Alexandria"}, {"formula": "La4Ge3", "space_group": "I-43d", "share_of_atoms": 0.333, "formation_energy_eV_per_atom": -0.974, "structure_is_by_analogy": true}, {"formula": "Fe", "share_of_atoms": 0.191}], "energy_above_that_mixture_meV_per_atom": 85}, "notes_on_the_results": {"notes": ["The relaxed crystal is itself among the listed phases, one built by analogy."]}, "run_times": {"relaxation_and_ground_state": ["The learned potential PET-OMat, first guess at the structure, which DFT may not use (21 atoms): 8 s on 4 vCPUs (AMD EPYC).", "r²SCAN single point, 26 runs: from 23 s (21 atoms, 90 k-points, light settings) to 6.6 min (42 atoms, 48 k-points, spin-polarised, light settings) on 16 vCPUs, summing to 56 min.", "r²SCAN relaxation, 2 runs (21 atoms, 80 k-points, spin-polarised): 2.6 min (6 steps) and 2.9 min (5 steps) on 16 vCPUs (Intel Xeon).", "r²SCAN single point with band energies (21 atoms, 192 k-points, bands at 131 k-points, spin-polarised): 4.5 min on 16 vCPUs (Intel Xeon).", "Together these used 17 vCPU-hours."]}}